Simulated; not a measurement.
{"formula": "CaCuSn2", "space_group": "P2_1/m", "property": "plasma frequency and Fermi velocity", "method": {"name": "r²SCAN", "program": "The DFT code and BoltzTraP2 26.3.1", "known_error": "In our tests on 28 metals, its plasma frequencies missed the measured ones by 13% in the median and were mostly too high, most of all in the magnets Fe and FeSn, at 1.7 and 2.6 times the measured."}, "notes": ["BoltzTraP2 interpolated the bands from 12628 irreducible k-points. The sums over the Fermi surface are at 300 K, without spin–orbit coupling. The plasma frequency is Drude's, unscreened. All electrons are taken to have one mean free path λ, which isn't calculated. Correlations that make electrons heavier are left out."], "values": {"plasma_frequency_eV": 4.86, "rms_fermi_velocity_1e5_m_per_s": 9.03, "resistivity_times_mean_free_path_1e-16_ohm_m2": 19.5, "lowest_plasma_frequency_eV": 2.49, "highest_plasma_frequency_eV": 5.74, "resistivity_times_mean_free_path_along_best_axis_1e-16_ohm_m2": 14.0, "resistivity_times_mean_free_path_along_worst_axis_1e-16_ohm_m2": 60.3}, "structure": {"cell": {"a": 4.434, "b": 4.451, "c": 9.931, "beta": 102.56}, "sites": [["Ca", "2e", 0.1138, 0.25, 0.2156], ["Cu", "2e", 0.3277, 0.25, 0.6541], ["Sn", "2e", 0.4436, 0.25, 0.9133], ["Sn", "2e", 0.7503, 0.25, 0.4977]], "relaxed_in": "r²SCAN", "starting_structure": "a calculated one from the Alexandria database"}, "ground_state": {"method": "r²SCAN", "program": "dft", "energy_above_hull_meV_per_atom": 20, "magnetic_order": "none"}, "notes_on_the_results": {"notes": ["The plasma frequency is 5.74 eV along a, 5.63 along b and 2.49 normal to the ab plane, with a root mean square of 4.86. On their own k-mesh, these sums have 0.27 states per eV and atom at the Fermi level.", "The resistivity times λ is 14.0 × 10⁻¹⁶ Ω m² along a, 15.1 along b and 60.3 normal to the ab plane, with a harmonic mean of 19.5."]}, "run_times": {"this_property": ["r²SCAN single point with band energies, 21 runs (8 atoms, 252 k-points): from 12 s (bands at 124 k-points) to 73 s (bands at 1,126 k-points) on 16 vCPUs, summing to 10 min.", "BoltzTraP2, band interpolation and Boltzmann transport, 4 runs (8 atoms): from 6 s (4 bands, 124 irreducible k-points) to 22 s (5 bands, 2,253 irreducible k-points) on 4 vCPUs (AMD EPYC), summing to 42 s.", "BoltzTraP2, band interpolation and Boltzmann transport, 2 runs (8 atoms, 5 bands): 88 s (6,132 irreducible k-points) and 7.4 min (12,628 irreducible k-points) on 32 vCPUs (Intel Xeon).", "Together these used 7.5 vCPU-hours."]}}